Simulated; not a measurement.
{"pair": "Cr–Ba", "atomic_numbers": [24, 56], "series": ["Short-range repulsion between Cr and another atom", "Short-range repulsion between Ba and another atom"], "about": "The energy of two neutral atoms as they're pushed together, over that of the separate atoms in the same method. It sets how an ion scatters and slows in plasma etching, sputtering and implantation. Each value is that of the lowest electronic state found with the nuclei at rest. A real collision can be too fast to stay in that state, and can eject electrons, and in a solid the neighbours change the last few eV.", "method": "All-electron calculations in PySCF, spin-unrestricted, with scalar relativity (spin-free X2C), Gaussian nuclei, density fitting and no spin–orbit coupling. The basis is Dyall's uncontracted all-electron triple-zeta one, to which we added even-tempered diffuse functions, and d and f functions in its gaps. It has no counterpoise correction. Of the functionals, r²SCAN is the main one, and only ωB97M-V has a term for dispersion.", "search": "At each distance r²SCAN searched the spins and the numbers of filled σ, π, δ and φ orbitals, in the like double-zeta basis, with real orbitals and the symmetry C2v. It moved one electron at a time, tried the neighbouring distances' configurations and orbitals, and tried opposite spins on the two atoms. The other methods ranked up to twelve of its configurations within 2 eV of its lowest, in that basis. Its own lowest few and each of theirs were then run in the triple-zeta basis, where each method gives its lowest. They all start from r²SCAN's orbitals, so they can miss a state that it puts higher or lacks, as where Hartree–Fock would part the two spins further, or slide into another of the same symmetry. No solution's stability was tested, so one may be a saddle point, and too high. For each free atom, up to eight within 2 eV were run in every method. A d-block atom was also run from every high-spin filling of its s and d orbitals, and of their hybrids. Under about 100 eV, Hartree–Fock then made a like search of its own for the pair, and gives the lower of its two results. MP2 and CCSD(T) weren't run on that search's states.", "correlated_methods": "CCSD(T) is unrestricted MP2 in the triple-zeta basis, plus the difference between CCSD(T) and MP2 in the double-zeta one, without its highest empty orbitals. For the pair it's the lowest over the configurations that are lowest in r²SCAN, ωB97M-V or MP2. A run with an amplitude over 0.6 has broken down, and isn't counted, for the pair or for an atom. CCSD(T) also needs the same Hartree–Fock determinant in both bases. So under 100 eV it isn't given where a jump in the difference between their MP2 correlation energies suggests otherwise, as at about 0.2% of points. MP2 and CCSD(T) correlate the outer 34 of the 80 electrons, and are given only at distances where a gap still lies between those and the rest. In MP2 tests of four heavy pairs that freeze shallow shells, that raised the repulsion by up to 4% at 20 to 110 eV, and by up to 16% at a few eV.", "formulas": "ZBL, Kr–C and Molière aren't calculations of this pair. They're the general screened Coulomb formulas that simulators of sputtering and implantation use, with the last two on Firsov's screening length, as in SDTrimSP's manual (Mutzke et al., report IPP 2019-02).", "numerical_checks": "A sample of 89 pairs was searched again, about twice as widely. Atoms with open d shells are the hardest to search, and there is one such atom in 39 of those pairs, and two in 14. Of the sample's 1845 distances, the second search was over 0.05 eV lower at 5 (at worst by 0.08 eV, for Mg–La at 2.2 Å, or 4% of its energy of 2.11 eV), and the first at 4 (at worst by 0.12 eV, for Br–Zr at 2 Å, or 7.1% of its energy of -1.67 eV). At 24 test geometries of 12 pairs, a much finer grid, exact integrals on the same density, and dropping fewer nearly dependent functions each moved r²SCAN's repulsion by at most 0.004 eV, and at most 0.7%.", "lab_check": "This sort of pair hasn't been checked against measurements, which we have only for pairs of noble gases. Pairs of noble gases missed our check against 26 curves of 14 pairs, which were fitted to the scattering of fast beams between 1954 and 1974, and mostly come from one review (Leonas, Sov. Phys. Usp. 15, 266 (1973)). At the middles of those curves, from 0.4 to 78 eV, r²SCAN's closest approach is off by a mean 5.4% (the mark was 5%, the signed mean is +3.7% and the worst 13%), CCSD(T)'s by 5.4% and the ZBL formula's by 9.7%. In its changes between pairs, of a mean 0.61 Å, r²SCAN is off by 21% (the mark was a third), with the right sign in 219 of the 222 over 0.1 Å.", "doubts": ["Some of these results are doubtful; see the notes after them."], "free_atoms_in_r²SCAN": {"Cr": {"spin": 6, "highest_filled_level_eV": -3.82}, "Ba": {"spin": 0, "highest_filled_level_eV": -3.21}}, "energies_eV": [{"distance_Å": 0.3, "r²SCAN": 8315.8, "LDA": 8293.6, "PBE0": 8311.6, "ωB97M-V": 8315.9, "Hartree–Fock": 8330.6, "ZBL": 8568.4, "Kr–C": 8227.8, "Molière": 8656.1}, {"distance_Å": 0.35, "r²SCAN": 5621.6, "LDA": 5601.3, "PBE0": 5618.4, "ωB97M-V": 5622.1, "Hartree–Fock": 5637.9, "ZBL": 5763.7, "Kr–C": 5536.4, "Molière": 6082.5}, {"distance_Å": 0.4, "r²SCAN": 3958.9, "LDA": 3942.0, "PBE0": 3957.5, "ωB97M-V": 3961.4, "Hartree–Fock": 3976.9, "MP2": 3969.4, "CCSD(T)": 3970.5, "ZBL": 4011.3, "Kr–C": 3845.0, "Molière": 4409.8}, {"distance_Å": 0.45, "r²SCAN": 2843.7, "LDA": 2829.0, "PBE0": 2841.9, "ωB97M-V": 2845.0, "Hartree–Fock": 2859.3, "MP2": 2850.9, "CCSD(T)": 2852.2, "ZBL": 2869.0, "Kr–C": 2739.3, "Molière": 3269.2}, {"distance_Å": 0.5, "r²SCAN": 2041.3, "LDA": 2029.1, "PBE0": 2040.0, "ωB97M-V": 2042.7, "Hartree–Fock": 2054.9, "MP2": 2047.3, "CCSD(T)": 2048.5, "ZBL": 2098.2, "Kr–C": 1993.2, "Molière": 2463.8}, {"distance_Å": 0.6, "r²SCAN": 1099.1, "LDA": 1090.2, "PBE0": 1098.8, "ωB97M-V": 1100.8, "Hartree–Fock": 1111.8, "MP2": 1103.8, "CCSD(T)": 1105.3, "ZBL": 1182.3, "Kr–C": 1110.5, "Molière": 1448.9}, {"distance_Å": 0.7, "r²SCAN": 643.1, "LDA": 636.0, "PBE0": 643.6, "ωB97M-V": 645.1, "Hartree–Fock": 656.6, "MP2": 646.9, "CCSD(T)": 649.1, "ZBL": 702.0, "Kr–C": 652.1, "Molière": 879.7}, {"distance_Å": 0.8, "r²SCAN": 402.0, "LDA": 396.1, "PBE0": 402.8, "ωB97M-V": 404.0, "Hartree–Fock": 415.8, "MP2": 404.6, "CCSD(T)": 407.4, "ZBL": 433.4, "Kr–C": 398.1, "Molière": 546.0}, {"distance_Å": 0.9, "r²SCAN": 252.8, "LDA": 247.4, "PBE0": 254.1, "ωB97M-V": 254.9, "Hartree–Fock": 268.4, "MP2": 253.9, "CCSD(T)": 257.7, "ZBL": 275.8, "Kr–C": 250.2, "Molière": 344.4}, {"distance_Å": 1.0, "r²SCAN": 158.1, "LDA": 153.5, "PBE0": 159.2, "ωB97M-V": 159.7, "Hartree–Fock": 171.4, "MP2": 158.5, "CCSD(T)": 161.7, "ZBL": 179.9, "Kr–C": 160.7, "Molière": 220.0}, {"distance_Å": 1.1, "r²SCAN": 102.0, "LDA": 98.01, "PBE0": 103.0, "ωB97M-V": 103.2, "Hartree–Fock": 113.6, "MP2": 102.3, "CCSD(T)": 104.8, "ZBL": 120.0, "Kr–C": 104.9, "Molière": 142.0}, {"distance_Å": 1.2, "r²SCAN": 67.12, "LDA": 64.18, "PBE0": 68.07, "ωB97M-V": 68.4, "Hartree–Fock": 76.98, "MP2": 67.56, "CCSD(T)": 69.72, "ZBL": 81.51, "Kr–C": 69.38, "Molière": 92.37}, {"distance_Å": 1.3, "r²SCAN": 44.03, "LDA": 40.94, "PBE0": 44.69, "ωB97M-V": 44.91, "Hartree–Fock": 53.45, "MP2": 43.36, "CCSD(T)": 45.89, "ZBL": 56.36, "Kr–C": 46.34, "Molière": 60.52}, {"distance_Å": 1.4, "r²SCAN": 28.62, "LDA": 25.82, "PBE0": 29.27, "ωB97M-V": 29.43, "Hartree–Fock": 37.19, "MP2": 27.7, "CCSD(T)": 30.41, "ZBL": 39.59, "Kr–C": 31.2, "Molière": 39.89}, {"distance_Å": 1.5, "r²SCAN": 18.56, "LDA": 16.0, "PBE0": 19.2, "ωB97M-V": 19.34, "Hartree–Fock": 26.46, "MP2": 17.23, "CCSD(T)": 20.08, "ZBL": 28.21, "Kr–C": 21.14, "Molière": 26.43}, {"distance_Å": 1.6, "r²SCAN": 11.97, "LDA": 9.626, "PBE0": 12.62, "ωB97M-V": 12.74, "Hartree–Fock": 19.2, "MP2": 10.89, "CCSD(T)": 13.32, "ZBL": 20.38, "Kr–C": 14.4, "Molière": 17.59}, {"distance_Å": 1.8, "r²SCAN": 5.11, "LDA": 3.055, "PBE0": 5.682, "ωB97M-V": 5.756, "Hartree–Fock": 10.4, "MP2": 5.487, "CCSD(T)": 6.261, "ZBL": 11.01, "Kr–C": 6.768, "Molière": 7.877}, {"distance_Å": 2.0, "r²SCAN": 2.063, "LDA": 0.732, "PBE0": 2.639, "ωB97M-V": 2.825, "Hartree–Fock": 5.909, "MP2": 3.231, "CCSD(T)": 2.859, "ZBL": 6.188, "Kr–C": 3.225, "Molière": 3.572}, {"distance_Å": 2.2, "r²SCAN": 0.768, "LDA": -0.224, "PBE0": 1.293, "ωB97M-V": 1.485, "Hartree–Fock": 3.404, "MP2": 2.191, "CCSD(T)": 1.463, "ZBL": 3.588, "Kr–C": 1.553, "Molière": 1.636}, {"distance_Å": 2.4, "r²SCAN": 0.153, "LDA": -0.552, "PBE0": 0.625, "ωB97M-V": 0.831, "Hartree–Fock": 2.039, "MP2": 1.189, "CCSD(T)": 0.842, "ZBL": 2.131, "Kr–C": 0.754, "Molière": 0.756}, {"distance_Å": 2.6, "r²SCAN": -0.161, "LDA": -0.65, "PBE0": 0.225, "ωB97M-V": 0.171, "Hartree–Fock": 1.247, "MP2": 0.489, "CCSD(T)": 0.191, "ZBL": 1.289, "Kr–C": 0.369, "Molière": 0.352}, {"distance_Å": 2.8, "r²SCAN": -0.41, "LDA": -0.936, "PBE0": -0.206, "ωB97M-V": -0.258, "Hartree–Fock": 0.777, "MP2": 0.053, "CCSD(T)": -0.223, "ZBL": 0.791, "Kr–C": 0.181, "Molière": 0.164}], "closest_approach": {"about": "The turning point of a head-on collision with that energy in the centre-of-mass frame, by interpolating each method's energies.", "values": [{"energy_eV": 1, "distance_Å": {"r²SCAN": 2.151, "LDA": 1.965, "PBE0": 2.273, "ωB97M-V": 2.346, "Hartree–Fock": 2.693, "MP2": 2.447, "CCSD(T)": 2.347, "ZBL": 2.703, "Kr–C": 2.322, "Molière": 2.327}, "formulas'_errors_in_%_of_r²SCAN's_distance": {"ZBL": 25.7, "Kr–C": 7.9, "Molière": 8.2}, "of_the_methods_but_Hartree–Fock": {"spread_in_%_of_r²SCAN's_distance": 22.5, "against_ZBL": "all stop the atoms closer together"}}, {"energy_eV": 3, "distance_Å": {"r²SCAN": 1.919, "LDA": 1.803, "PBE0": 1.965, "ωB97M-V": 1.982, "Hartree–Fock": 2.248, "MP2": 2.036, "CCSD(T)": 1.987, "ZBL": 2.268, "Kr–C": 2.02, "Molière": 2.045}, "formulas'_errors_in_%_of_r²SCAN's_distance": {"ZBL": 18.2, "Kr–C": 5.3, "Molière": 6.6}, "of_the_methods_but_Hartree–Fock": {"spread_in_%_of_r²SCAN's_distance": 12.1, "against_ZBL": "all stop the atoms closer together"}}, {"energy_eV": 10, "distance_Å": {"r²SCAN": 1.642, "LDA": 1.593, "PBE0": 1.657, "ωB97M-V": 1.659, "Hartree–Fock": 1.813, "MP2": 1.622, "CCSD(T)": 1.675, "ZBL": 1.833, "Kr–C": 1.696, "Molière": 1.74}, "formulas'_errors_in_%_of_r²SCAN's_distance": {"ZBL": 11.6, "Kr–C": 3.3, "Molière": 6.0}, "of_the_methods_but_Hartree–Fock": {"spread_in_%_of_r²SCAN's_distance": 5.0, "against_ZBL": "all stop the atoms closer together"}}, {"energy_eV": 30, "distance_Å": {"r²SCAN": 1.389, "LDA": 1.368, "PBE0": 1.394, "ωB97M-V": 1.395, "Hartree–Fock": 1.462, "MP2": 1.383, "CCSD(T)": 1.403, "ZBL": 1.482, "Kr–C": 1.41, "Molière": 1.469}, "formulas'_errors_in_%_of_r²SCAN's_distance": {"ZBL": 6.7, "Kr–C": 1.5, "Molière": 5.8}, "of_the_methods_but_Hartree–Fock": {"spread_in_%_of_r²SCAN's_distance": 2.6, "against_ZBL": "all stop the atoms closer together"}}, {"energy_eV": 100, "distance_Å": {"r²SCAN": 1.105, "LDA": 1.095, "PBE0": 1.107, "ωB97M-V": 1.108, "Hartree–Fock": 1.132, "MP2": 1.105, "CCSD(T)": 1.111, "ZBL": 1.147, "Kr–C": 1.111, "Molière": 1.181}, "formulas'_errors_in_%_of_r²SCAN's_distance": {"ZBL": 3.8, "Kr–C": 0.6, "Molière": 7.0}, "of_the_methods_but_Hartree–Fock": {"spread_in_%_of_r²SCAN's_distance": 1.4, "against_ZBL": "all stop the atoms closer together"}}, {"energy_eV": 300, "distance_Å": {"r²SCAN": 0.863, "LDA": 0.859, "PBE0": 0.864, "ωB97M-V": 0.865, "Hartree–Fock": 0.875, "MP2": 0.864, "CCSD(T)": 0.867, "ZBL": 0.881, "Kr–C": 0.86, "Molière": 0.931}, "formulas'_errors_in_%_of_r²SCAN's_distance": {"ZBL": 2.1, "Kr–C": -0.3, "Molière": 7.8}, "of_the_methods_but_Hartree–Fock": {"spread_in_%_of_r²SCAN's_distance": 0.9, "against_ZBL": "all stop the atoms closer together"}}, {"energy_eV": 1000, "distance_Å": {"r²SCAN": 0.617, "LDA": 0.615, "PBE0": 0.617, "ωB97M-V": 0.617, "Hartree–Fock": 0.619, "MP2": 0.617, "CCSD(T)": 0.618, "ZBL": 0.631, "Kr–C": 0.619, "Molière": 0.674}, "formulas'_errors_in_%_of_r²SCAN's_distance": {"ZBL": 2.4, "Kr–C": 0.4, "Molière": 9.3}, "of_the_methods_but_Hartree–Fock": {"spread_in_%_of_r²SCAN's_distance": 0.4, "against_ZBL": "all stop the atoms closer together"}}, {"energy_eV": 3000, "distance_Å": {"r²SCAN": 0.4419, "LDA": 0.4411, "PBE0": 0.4418, "ωB97M-V": 0.4419, "Hartree–Fock": 0.4427, "MP2": 0.4423, "CCSD(T)": 0.4424, "ZBL": 0.4431, "Kr–C": 0.4363, "Molière": 0.4649}, "formulas'_errors_in_%_of_r²SCAN's_distance": {"ZBL": 0.3, "Kr–C": -1.3, "Molière": 5.2}, "of_the_methods_but_Hartree–Fock": {"spread_in_%_of_r²SCAN's_distance": 0.3, "against_ZBL": "all stop the atoms closer together"}}]}, "momentum_transfer_cross_section": {"about": "The classical scattering integral of 1 − cos θ over the impact area, at that energy in the centre-of-mass frame, by our own quadrature. A calculated curve counts only where it's positive, so the pair's attraction is left out. The nuclear stopping is the energy that the moving atom loses to one at rest, integrated over the impact area, and so is that area times half its loss in a head-on collision. It's for the elements' mean masses, and leaves out electronic stopping.", "values": [{"energy_eV": 100, "area_Å²": {"r²SCAN": 4.44, "LDA": 4.38, "PBE0": 4.45, "ωB97M-V": 4.46, "MP2": 4.42, "CCSD(T)": 4.49, "ZBL": 4.82, "Kr–C": 4.5, "Molière": 5.01}, "formulas'_errors_in_%_of_r²SCAN's_area": {"ZBL": 8.5, "Kr–C": 1.2, "Molière": 12.7}, "nuclear_stopping": {"Cr on Ba": {"energy_in_the_laboratory_eV": 138, "eV_Å²": {"r²SCAN": 244.0, "ZBL": 265.0}}, "Ba on Cr": {"energy_in_the_laboratory_eV": 364, "eV_Å²": {"r²SCAN": 644.0, "ZBL": 699.0}}}}, {"energy_eV": 300, "area_Å²": {"r²SCAN": 2.78, "LDA": 2.75, "PBE0": 2.78, "ωB97M-V": 2.79, "MP2": 2.78, "CCSD(T)": 2.8, "ZBL": 2.92, "Kr–C": 2.78, "Molière": 3.21}, "formulas'_errors_in_%_of_r²SCAN's_area": {"ZBL": 5.0, "Kr–C": 0.0, "Molière": 15.5}, "nuclear_stopping": {"Cr on Ba": {"energy_in_the_laboratory_eV": 414, "eV_Å²": {"r²SCAN": 458.0, "ZBL": 481.0}}, "Ba on Cr": {"energy_in_the_laboratory_eV": 1092, "eV_Å²": {"r²SCAN": 1210.0, "ZBL": 1270.0}}}}, {"energy_eV": 1000, "area_Å²": {"r²SCAN": 1.49, "LDA": 1.48, "PBE0": 1.49, "ωB97M-V": 1.49, "MP2": 1.5, "CCSD(T)": 1.5, "ZBL": 1.56, "Kr–C": 1.49, "Molière": 1.77}, "formulas'_errors_in_%_of_r²SCAN's_area": {"ZBL": 4.4, "Kr–C": 0.3, "Molière": 18.9}, "nuclear_stopping": {"Cr on Ba": {"energy_in_the_laboratory_eV": 1379, "eV_Å²": {"r²SCAN": 819.0, "ZBL": 855.0}}, "Ba on Cr": {"energy_in_the_laboratory_eV": 3641, "eV_Å²": {"r²SCAN": 2160.0, "ZBL": 2260.0}}}}, {"energy_eV": 3000, "area_Å²": {"r²SCAN": 0.783, "LDA": 0.78, "PBE0": 0.783, "ωB97M-V": 0.783, "MP2": 0.785, "CCSD(T)": 0.785, "ZBL": 0.801, "Kr–C": 0.775, "Molière": 0.904}, "formulas'_errors_in_%_of_r²SCAN's_area": {"ZBL": 2.3, "Kr–C": -1.1, "Molière": 15.4}, "nuclear_stopping": {"Cr on Ba": {"energy_in_the_laboratory_eV": 4136, "eV_Å²": {"r²SCAN": 1290.0, "ZBL": 1320.0}}, "Ba on Cr": {"energy_in_the_laboratory_eV": 10923, "eV_Å²": {"r²SCAN": 3410.0, "ZBL": 3490.0}}}}]}, "electronic_states": {"about": "In r²SCAN. The screening is the energy as a share of the bare nuclei's repulsion. The spin is the excess of electrons with one spin over those with the other, or 2S. Where S² is well over S(S + 1), the determinant mixes several spin states, and its spin needn't be the true ground state's. Other methods' spins are given where their lowest configuration's differs. A dipole is positive if the second atom's end is. The next configuration's energy is over the lowest's, and is given only where one that was run lies within 1 eV. It has to differ in its numbers of σ, π, δ or φ electrons, or of doubly filled orbitals.", "values": [{"distance_Å": 0.3, "screening": 0.129, "electrons": "32 σ, 32 π, 12 δ, 4 φ", "spin": 0, "S²": 0.0, "highest_filled_level_eV": -4.37, "dipole_D": 1.21, "starts_tried": 10}, {"distance_Å": 0.35, "screening": 0.102, "electrons": "32 σ, 32 π, 12 δ, 4 φ", "spin": 0, "S²": 0.0, "highest_filled_level_eV": -5.5, "dipole_D": 1.65, "starts_tried": 14}, {"distance_Å": 0.4, "screening": 0.0818, "electrons": "31 σ, 35 π, 12 δ, 2 φ", "S²": 3.01, "highest_filled_level_eV": -4.67, "dipole_D": -2.55, "next_configuration_eV": 0.99, "starts_tried": 20}, {"distance_Å": 0.45, "screening": 0.0661, "electrons": "32 σ, 36 π, 12 δ", "spin": 0, "S²": 0.0, "highest_filled_level_eV": -5.56, "dipole_D": 0.31, "starts_tried": 13}, {"distance_Å": 0.5, "screening": 0.0527, "electrons": "32 σ, 36 π, 12 δ", "spin": 0, "S²": 0.0, "highest_filled_level_eV": -5.37, "dipole_D": -0.18, "starts_tried": 7}, {"distance_Å": 0.6, "screening": 0.0341, "electrons": "32 σ, 36 π, 12 δ", "spin": 0, "S²": 0.0, "highest_filled_level_eV": -4.96, "dipole_D": -0.32, "starts_tried": 5}, {"distance_Å": 0.7, "screening": 0.0233, "electrons": "32 σ, 36 π, 12 δ", "spin": 0, "S²": 0.0, "highest_filled_level_eV": -4.39, "dipole_D": 0.97, "starts_tried": 6}, {"distance_Å": 0.8, "screening": 0.0166, "electrons": "32 σ, 36 π, 12 δ", "spin": 0, "S²": 0.2, "highest_filled_level_eV": -3.97, "dipole_D": 2.34, "next_configuration_eV": 0.71, "starts_tried": 8}, {"distance_Å": 0.9, "screening": 0.0118, "electrons": "32 σ, 36 π, 12 δ", "spin": 0, "S²": 0.0, "highest_filled_level_eV": -4.11, "dipole_D": 2.12, "starts_tried": 7}, {"distance_Å": 1.0, "screening": 0.00817, "electrons": "32 σ, 36 π, 12 δ", "spin": 0, "S²": 0.0, "highest_filled_level_eV": -4.92, "dipole_D": 2.26, "starts_tried": 13}, {"distance_Å": 1.1, "screening": 0.0058, "electrons": "32 σ, 36 π, 12 δ", "spin": 0, "S²": 0.0, "highest_filled_level_eV": -4.17, "dipole_D": 1.99, "next_configuration_eV": 0.54, "starts_tried": 15}, {"distance_Å": 1.2, "screening": 0.00416, "electrons": "33 σ, 36 π, 11 δ", "S²": 2.01, "highest_filled_level_eV": -4.05, "dipole_D": 0.69, "next_configuration_eV": 0.4, "starts_tried": 22}, {"distance_Å": 1.3, "screening": 0.00296, "electrons": "34 σ, 36 π, 10 δ", "spin": 0, "S²": 1.0, "highest_filled_level_eV": -3.86, "dipole_D": 0.37, "next_configuration_eV": 0.13, "starts_tried": 18}, {"distance_Å": 1.4, "screening": 0.00207, "electrons": "34 σ, 36 π, 10 δ", "spin": 0, "S²": 1.0, "highest_filled_level_eV": -3.49, "dipole_D": 0.43, "spin_in_other_methods": {"Hartree–Fock": 4}, "next_configuration_eV": 0.43, "starts_tried": 19}, {"distance_Å": 1.5, "screening": 0.00144, "electrons": "34 σ, 36 π, 10 δ", "spin": 0, "S²": 1.0, "highest_filled_level_eV": -3.23, "dipole_D": 0.47, "spin_in_other_methods": {"Hartree–Fock": 4}, "next_configuration_eV": 0.63, "starts_tried": 20}, {"distance_Å": 1.6, "screening": 0.00099, "electrons": "34 σ, 36 π, 10 δ", "spin": 0, "S²": 1.0, "highest_filled_level_eV": -3.05, "dipole_D": 0.69, "spin_in_other_methods": {"Hartree–Fock": 4}, "next_configuration_eV": 0.72, "starts_tried": 21}, {"distance_Å": 1.8, "screening": 0.000475, "electrons": "34 σ, 36 π, 10 δ", "S²": 2.23, "highest_filled_level_eV": -2.75, "dipole_D": 2.39, "spin_in_other_methods": {"Hartree–Fock": 4, "MP2": 0}, "next_configuration_eV": 0.07, "starts_tried": 32}, {"screening": 0.000213, "electrons": "35 σ, 35 π, 10 δ", "spin": 4, "S²": 6.25, "highest_filled_level_eV": -3.02, "dipole_D": 5.28, "spin_in_other_methods": {"Hartree–Fock": 6, "MP2": 0}, "next_configuration_eV": 0.37, "starts_tried": 19}, {"distance_Å": 2.2, "screening": 8.73e-05, "electrons": "35 σ, 35 π, 10 δ", "spin": 4, "S²": 6.54, "highest_filled_level_eV": -2.87, "dipole_D": 4.78, "spin_in_other_methods": {"Hartree–Fock": 6}, "next_configuration_eV": 0.58, "starts_tried": 17}, {"distance_Å": 2.4, "screening": 1.9e-05, "electrons": "35 σ, 35 π, 10 δ", "spin": 4, "S²": 6.79, "highest_filled_level_eV": -2.64, "dipole_D": 4.15, "spin_in_other_methods": {"Hartree–Fock": 6, "MP2": 6}, "next_configuration_eV": 0.44, "starts_tried": 18}, {"distance_Å": 2.6, "screening": -2.16e-05, "electrons": "35 σ, 35 π, 10 δ", "spin": 4, "S²": 6.98, "highest_filled_level_eV": -2.41, "dipole_D": 3.85, "spin_in_other_methods": {"PBE0": 6, "ωB97M-V": 6, "Hartree–Fock": 6, "MP2": 6, "CCSD(T)": 6}, "next_configuration_eV": 0.14, "starts_tried": 21}, {"distance_Å": 2.8, "screening": -5.93e-05, "electrons": "36 σ, 34 π, 10 δ", "spin": 6, "S²": 12.04, "highest_filled_level_eV": -2.95, "dipole_D": 1.7, "next_configuration_eV": 0.1, "starts_tried": 22}]}, "convergence_with_the_basis": [{"distance_Å": 0.45, "r²SCAN_eV": {"double_zeta": 2895.8, "triple_zeta": 2843.7, "quadruple_zeta": 2832.7}, "triple_over_quadruple_in_%": 0.4}, {"distance_Å": 0.9, "r²SCAN_eV": {"double_zeta": 260.3, "triple_zeta": 252.8, "quadruple_zeta": 251.9}, "triple_over_quadruple_in_%": 0.4}, {"distance_Å": 1.4, "r²SCAN_eV": {"double_zeta": 29.44, "triple_zeta": 28.62, "quadruple_zeta": 28.43}, "triple_over_quadruple_in_%": 0.7}, {"distance_Å": 2.0, "r²SCAN_eV": {"double_zeta": 2.148, "triple_zeta": 2.063, "quadruple_zeta": 2.035}, "triple_over_quadruple_in_%": 1.4}], "against_VASP": {"about": "How close VASP's PAW files can come. These are other runs than those above: r²SCAN without spin and with Fermi smearing of 0.3 eV, for the pair and its atoms, so that both codes treat spin and occupations alike. The values are free energies. VASP had its PBE-made files, a cubic box of 11 Å and the stated cutoff. Its error is against PySCF with all electrons, and includes those of its frozen cores, its overlapping spheres, its cutoff and its box, and that of PySCF's basis. The box's reached 3.5% in tests with Cs, at 3 eV. VASP's error is given as a percentage only where the all-electron repulsion is over 3 eV. A null is a run that didn't converge or finish, as VASP's may not where its spheres overlap far.", "values": [{"distance_Å": 1.0, "all_electrons_eV": 153.6, "VASP_eV": {"Cr and Ba_sv at 400 eV": 148.4, "Cr_pv and Ba_sv at 400 eV": 219.4, "Cr_sv_GW and Ba_sv_GW at 900 eV": 170.9}, "error_in_%": {"Cr and Ba_sv at 400 eV": -3.4, "Cr_pv and Ba_sv at 400 eV": 42.8, "Cr_sv_GW and Ba_sv_GW at 900 eV": 11.3}}, {"distance_Å": 1.1, "all_electrons_eV": 97.43, "VASP_eV": {"Cr and Ba_sv at 400 eV": 105.9, "Cr_pv and Ba_sv at 400 eV": 150.9, "Cr_sv_GW and Ba_sv_GW at 900 eV": 106.9}, "error_in_%": {"Cr and Ba_sv at 400 eV": 8.7, "Cr_pv and Ba_sv at 400 eV": 54.9, "Cr_sv_GW and Ba_sv_GW at 900 eV": 9.8}}, {"distance_Å": 1.2, "all_electrons_eV": 62.99, "VASP_eV": {"Cr and Ba_sv at 400 eV": 75.39, "Cr_pv and Ba_sv at 400 eV": 102.8, "Cr_sv_GW and Ba_sv_GW at 900 eV": 66.81}, "error_in_%": {"Cr and Ba_sv at 400 eV": 19.7, "Cr_pv and Ba_sv at 400 eV": 63.2, "Cr_sv_GW and Ba_sv_GW at 900 eV": 6.1}}, {"distance_Å": 1.3, "all_electrons_eV": 39.64, "VASP_eV": {"Cr and Ba_sv at 400 eV": 52.64, "Cr_pv and Ba_sv at 400 eV": 67.55, "Cr_sv_GW and Ba_sv_GW at 900 eV": 40.99}, "error_in_%": {"Cr and Ba_sv at 400 eV": 32.8, "Cr_pv and Ba_sv at 400 eV": 70.4, "Cr_sv_GW and Ba_sv_GW at 900 eV": 3.4}}, {"distance_Å": 1.4, "all_electrons_eV": 24.37, "VASP_eV": {"Cr and Ba_sv at 400 eV": 35.32, "Cr_pv and Ba_sv at 400 eV": 42.44, "Cr_sv_GW and Ba_sv_GW at 900 eV": 24.79}, "error_in_%": {"Cr and Ba_sv at 400 eV": 44.9, "Cr_pv and Ba_sv at 400 eV": 74.1, "Cr_sv_GW and Ba_sv_GW at 900 eV": 1.7}}, {"distance_Å": 1.5, "all_electrons_eV": 14.37, "VASP_eV": {"Cr and Ba_sv at 400 eV": 22.52, "Cr_pv and Ba_sv at 400 eV": 25.38, "Cr_sv_GW and Ba_sv_GW at 900 eV": 14.5}, "error_in_%": {"Cr and Ba_sv at 400 eV": 56.8, "Cr_pv and Ba_sv at 400 eV": 76.7, "Cr_sv_GW and Ba_sv_GW at 900 eV": 0.9}}, {"distance_Å": 1.6, "all_electrons_eV": 7.814, "VASP_eV": {"Cr and Ba_sv at 400 eV": 13.52, "Cr_pv and Ba_sv at 400 eV": 14.36, "Cr_sv_GW and Ba_sv_GW at 900 eV": 7.878}, "error_in_%": {"Cr and Ba_sv at 400 eV": 73.0, "Cr_pv and Ba_sv at 400 eV": 83.7, "Cr_sv_GW and Ba_sv_GW at 900 eV": 0.8}}, {"distance_Å": 1.8, "all_electrons_eV": 0.93, "VASP_eV": {"Cr and Ba_sv at 400 eV": 3.531, "Cr_pv and Ba_sv at 400 eV": 3.417, "Cr_sv_GW and Ba_sv_GW at 900 eV": 0.981}}, {"distance_Å": 2.0, "all_electrons_eV": -1.531, "VASP_eV": {"Cr and Ba_sv at 400 eV": -0.337, "Cr_pv and Ba_sv at 400 eV": -0.362, "Cr_sv_GW and Ba_sv_GW at 900 eV": -1.477}}, {"distance_Å": 2.2, "all_electrons_eV": -2.162, "VASP_eV": {"Cr and Ba_sv at 400 eV": -1.588, "Cr_pv and Ba_sv at 400 eV": -1.541, "Cr_sv_GW and Ba_sv_GW at 900 eV": -2.106}}]}, "notes_on_the_results": {"doubts": ["At 1.8 Å a coupled-cluster amplitude is over 0.25, so one determinant describes the pair poorly, and MP2 and CCSD(T) are less sure there.", "At 1.5, 1.6 Å MP2 is over 1.5 eV and over 10% from CCSD(T), so its second order isn't enough there."]}, "run_times": ["a free atom's levels in PySCF, in r²SCAN and then Hartree–Fock, to choose its frozen core, 2 runs (1 atoms): 6 to 7 s each on 16 vCPUs (AMD EPYC).", "all-electron runs of a free atom in PySCF: a search of its configurations in r²SCAN, and then LDA, PBE0, ωB97M-V, Hartree–Fock, MP2 and CCSD(T), 2 runs (1 atoms): 36 to 74 s each on 16 vCPUs (AMD EPYC, Intel Xeon).", "all-electron runs of the pair at each distance in PySCF: a search of its configurations in r²SCAN, and then LDA, PBE0, ωB97M-V, Hartree–Fock, MP2 and CCSD(T) (2 atoms): 8,134 s on 32 vCPUs (AMD EPYC).", "a search of the pair's configurations, in all-electron Hartree–Fock in PySCF (2 atoms): 4,630 s on 16 vCPUs (AMD EPYC).", "all-electron runs of a free atom in PySCF, from each high-spin filling of its s and d orbitals: r²SCAN, LDA, PBE0, ωB97M-V, Hartree–Fock, MP2 and CCSD(T) (1 atoms): 90 s on 16 vCPUs (AMD EPYC).", "all-electron r²SCAN single points without spin in PySCF, of the pair and its atoms (2 atoms): 262 s on 16 vCPUs (Intel Xeon)."]}